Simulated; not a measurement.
{"title": "HBr breaking the Ge–Ge dimer bond of (*Ge)₂(*GeH)GeBr, on Ge(100)-(2×1), with one H on each dimer atom", "sort": "cleavage of a dimer bond", "process": "chemical etching, by neutral molecules or atoms in a vacuum, with no ions, light or solvent", "equation": "(*Ge)₂(*GeH)GeBr + HBr(g) → (*Ge)₂GeBr₂ + *GeH₂", "notation": "A star marks an atom that is bound to the rest of the solid, a dot a dangling bond, and (g) one molecule or atom in the gas.", "surface": "Ge(100)-(2×1), with one H on each dimer atom. On the reacting Ge atom, Br took the place of H.", "molecules": ["HBr, hydrogen bromide"], "series": [{"series": "A molecule breaks one of a surface atom's bonds (the proton's relay: none; the surface: Ge(100)-(2×1), with one H on each dimer atom; the site: 1; the bond: to *GeH (a dimer bond); the atom's end groups: Br; the atom's bonds to the solid: 3)", "what_changes": "the etchant", "here": "HBr"}, {"series": "A molecule breaks one of a surface atom's bonds (the etchant: HBr; the proton's relay: none; the surface: Ge(100)-(2×1), with one H on each dimer atom; the site: 1; the atom's end groups: Br; the atom's bonds to the solid: 3; the kind of bond: one to the solid)", "what_changes": "the bond", "here": "to *GeH (a dimer bond)"}, {"series": "A molecule breaks one of a surface atom's bonds (the etchant: HBr; the proton's relay: none; the surface: Ge(100)-(2×1), with one H on each dimer atom; the site: 1; the bond: to *GeH (a dimer bond); the atom's bonds to the solid: 3)", "what_changes": "the atom's end groups", "here": "Br"}, {"series": "A molecule breaks one of a surface atom's bonds (the etchant: HBr; the proton's relay: none; the atom's end groups: Br; the atom's bonds to the solid: 3; the kind of bond: one to the solid)", "what_changes": "the surface and its site, and where an atom has unlike bonds the one that breaks", "here": "Ge(100)-(2×1), with one H on each dimer atom; site 1; (*Ge)₂(*GeH)GeBr; bond to *GeH (a dimer bond)"}, {"series": "A molecule breaks one of a surface atom's bonds (the etchant: HBr; the proton's relay: none; the surface: Ge(100)-(2×1), with one H on each dimer atom; the site: 1; the atom's end groups at first: Br; the kind of bond: one to the solid; the earlier steps' gas: HBr)", "what_changes": "the number of earlier steps on that atom, and where an atom has unlike bonds the one that breaks", "here": "0, (*Ge)₂(*GeH)GeBr, bond to *GeH (a dimer bond)"}, {"series": "A molecule breaks one of a surface atom's bonds (the etchant: HX; the proton's relay: none; the surface: Ge(100)-(2×1), with one H on each dimer atom; the site: 1; the bond: to *GeH (a dimer bond); the atom's end groups: X; the atom's bonds to the solid: 3)", "what_changes": "the halogen X", "here": "Br"}], "method": {"slab": "The slab was cut from the bulk crystal, with 7 atomic layers and an H-capped back. The lowest 2 layers and their H are held. For this record DFT relaxed all but the 32 held atoms of the slab's 80 (Ge₅₆H₂₃Br), in a periodic cell of 11.31 by 11.31 Å at 90° (1.28 nm²) that is 27.5 Å high. The cell's sides and the held atoms' places were set beforehand, with our DFT code, another plane-wave PAW code.", "dft": "Plane-wave PAW DFT in VASP 6.6.1, with a cutoff of 500 eV, a 2×2 mesh of k-points shifted from Γ by 0.5 and 0.5 of a step, Gaussian smearing of 0.01 eV and a dipole correction. Each gas is one molecule in a box, at the same cutoff. The PAW datasets are VASP's Br_GW, Ge_GW, Ge_d and H_GW, whose projectors are applied in real space on slabs. Of an element's two, the one with the d shell as valence is for its atoms in the bonds that the search named, those that leave, those bound to N, O or F before the step, and a gas's. Structures were converged on r²SCAN+rVV10's own forces, to 0.03 eV/Å unless a doubt says otherwise, by our optimiser, in which a learned potential only chooses the next point. Each energy is then a single point from a fresh start, with its total moment held at a whole number. Where a closed shell on a slab had orbitals that polarise easily, or a narrow gap, a start with opposed moments was tried too, and a triplet if that won, if the gap was narrow or, in r²SCAN+rVV10, if one atom had filled and empty levels close together. A molecule with a small gap was tried at other total moments. Other methods began from r²SCAN+rVV10's moments, and on a slab kept an open shell's total. The lowest state is given, and that search can miss a lower one. The values in HSE06-D3(BJ), rev-vdW-DF2 and RPBE are such single points on r²SCAN+rVV10's structures, and not those methods' own minima or saddles. RPBE has no dispersion term, so can put a state that dispersion binds, as it does a large adsorbed molecule, far too high. Short launches in RPBE start each run, seed its spins, and print the charges of r²SCAN+rVV10's orbitals, which they then hold still. Their energies and forces, of which VASP can warn, aren't used. HSE06's exact exchange is on VASP's coarser grid (PRECFOCK = Fast), which by an estimate puts about 1% of such cases off by 0.02 to 0.05 eV, or over 10% of a small value.", "search": "Paths were searched with the potential PET-MAD (PET-MAD-S 1.6, learned from r²SCAN without spin), with D3(BJ) added. From 1 choice of reacting atoms it relaxed 96 poses with the bonds half made, tried to climb from 2 of them to saddles, and drove the bonds from 10 other starts, and found 4 paths, repeats included. 3 of the lowest paths were then tried in DFT. The record gives one that runs downhill from the gas if there is one, and otherwise the lowest, preferring those without side reactions. Each saddle has a negative curvature in DFT, and was followed down on both sides. A lower path, or another reaction altogether, may exist. Any barrier between the gas and the path's start wasn't searched for in DFT. Beside those counts, a second search from 21 new starts, with another learned potential, offered DFT one further path. The path that is given came from it. The lowest product was also sought by a second search, from new starts.", "clusters": "A value “on a cluster” is the slab's in HSE06-D3(BJ), plus the named method's less HSE06-D3(BJ)'s on H14Br2Ge9, which is cut from each structure around the reacting atoms, with H on its 12 cut bonds. A gas is its own cluster. Those runs are PySCF's, all-electron and scalar-relativistic (X2C), with density fitting and no counterpoise correction. The functionals are in x2c-TZVPPall with added diffuse functions, and the VV10 and rVV10 terms are evaluated on densities that were converged without them. Whatever the cluster leaves out, such as most of a molecule's binding by dispersion, stays the hybrid's. As a test of the cut, the change from r²SCAN+rVV10 to HSE06-D3(BJ) in the barrier differs by 0.01 eV between cluster and slab, or 1% of that value. In six steps of deposition, ωB97M-V's values on a cluster lay a mean 0.07 eV (6%) from its values on the whole slab in our DFT code, mostly binding more, and 0.19 eV (25%) for one adsorption.", "zero_point_terms": "They are harmonic, from the vibrations of 10 atoms at and around the reacting bonds, with all the others held. DFT's are from central differences of 0.03 Å, which soften the turning of an X–H, so that a free H₂'s or HF's reads up to about 200i cm⁻¹. "}, "known_errors": ["Where 17 saddles from the same search were set against experiments, mostly for small molecules on silicon and metals, r²SCAN+rVV10's energy from the gas was off by 0.38 eV on average (70% of their mean size), and too low in 16. Against seven measured activation energies of eliminations from silanes, halodisilanes and germanes in the gas, r²SCAN+rVV10 with zero-point terms was off by 0.18 eV on average (8%), and missed our mark on the changes between like reactions (0.28 eV off, or about 100% of their mean size). On those molecules ωB97M-V (7%) and CCSD(T) (5%) met our marks. The highest step of one atom's removal didn't predict the measured activation energies of eight whole etches of Si and SiO₂, and missed our mark. Three of those, all by halogens or their atoms, had a stage for which no path to a stable product was found, and the other five were off by 0.8 eV on average (about 80%). These checks, and any counts of repeated searches, are from calculations in our DFT code, another code. The quickest 26 of 28 steps that were searched afresh in both codes had the same sort of outcome, though in one a search found only a part of the path. Their r²SCAN+rVV10 barriers and other energies differed by a mean 0.018 eV (under 2%), and by at most 0.05 eV but for two reaction energies (0.13 and 0.28 eV), whose searches probably found different products. The other 2 weren't compared.", "In a random 44 steps with a whole barrier, a harder search from another seed moved that by a mean 0.04 eV (3%), and lowered no highest saddle by over 0.05 eV, but in two it found only a barrier 0.3 or 0.5 eV (5 or 48%) higher. Of eight with a partial or stray path, it lowered one by 1.05 eV (75% of those barriers' mean). Of 11 with no barrier, it gave a saddle in one. ", "Energies are electronic ones, extrapolated to no smearing, with no zero-point, thermal or entropy terms and no spin–orbit coupling. They hold for this slab and coverage, and the slab's size wasn't varied for this case."], "reacting_bonds": {"mechanism_searched": "The reacting Ge atom gains Br, and the Ge atom from which it parts gains H.", "site_and_mechanism": "directly", "bonds_to_form": ["Ge49–Br81", "Ge52–H82"], "bonds_to_break": ["Br81–H82", "Ge49–Ge52"]}, "outcome": "One saddle was found on the path.", "values": [{"quantity": "barrier", "definition": "The energy of the saddle less that of the path's start.", "eV": {"r²SCAN+rVV10": 1.28, "HSE06-D3(BJ)": 1.38, "rev-vdW-DF2": 1.16, "RPBE": 1.46, "ωB97M-V on a cluster": 1.53}, "agreement": "The slab's 3 methods with dispersion span 0.22 eV, or 17% of r²SCAN+rVV10's value.", "zero_point_term_to_add_eV": {"r²SCAN+rVV10": -0.07}}, {"quantity": "saddle's energy from the gas", "definition": "The energy of the saddle less that of the reactants apart. It's negative where the saddle lies below the gas's level.", "eV": {"r²SCAN+rVV10": 1.03, "HSE06-D3(BJ)": 1.08, "rev-vdW-DF2": 0.89, "RPBE": 1.51, "ωB97M-V on a cluster": 1.3}, "agreement": "The slab's 3 methods with dispersion agree on the sign, and span 0.19 eV, or 18% of r²SCAN+rVV10's value. RPBE, without dispersion, has the same sign as r²SCAN+rVV10.", "zero_point_term_to_add_eV": {"r²SCAN+rVV10": -0.04}}, {"quantity": "reverse barrier", "definition": "The energy of the saddle less that of the path's end.", "eV": {"r²SCAN+rVV10": 1.09, "HSE06-D3(BJ)": 1.2, "rev-vdW-DF2": 0.95, "RPBE": 0.84, "ωB97M-V on a cluster": 1.4}, "agreement": "The slab's 3 methods with dispersion span 0.25 eV, or 23% of r²SCAN+rVV10's value.", "zero_point_term_to_add_eV": {"r²SCAN+rVV10": -0.09}}, {"quantity": "largest rise", "definition": "Each method's own largest rise from one state to a later one, between the reactants and the products, among the states that it calculated. In r²SCAN+rVV10 it's from the path's start to the saddle.", "eV": {"r²SCAN+rVV10": 1.28, "HSE06-D3(BJ)": 1.38, "rev-vdW-DF2": 1.16, "RPBE": 1.51, "ωB97M-V on a cluster": 1.53}, "agreement": "The slab's 3 methods with dispersion span 0.22 eV, or 17% of r²SCAN+rVV10's value.", "zero_point_term_to_add_eV": {"r²SCAN+rVV10": -0.07}}, {"quantity": "adsorption energy", "definition": "The energy of the path's start less that of the reactants apart. It's negative where the gas binds, before it reacts. Only places near the reacting sites were searched.", "eV": {"r²SCAN+rVV10": -0.25, "HSE06-D3(BJ)": -0.3, "rev-vdW-DF2": -0.27, "RPBE": 0.05, "ωB97M-V on a cluster": -0.23}, "agreement": "The slab's 3 methods with dispersion agree on the sign, and span 0.05 eV, or 20% of r²SCAN+rVV10's value. RPBE, without dispersion, has the opposite sign to r²SCAN+rVV10.", "zero_point_term_to_add_eV": {"r²SCAN+rVV10": 0.03}}, {"quantity": "reaction energy", "definition": "The energy of the path's end less that of the reactants apart. It's negative where the step releases energy. The product is the minimum in which this path ends, and may not be the lowest.", "eV": {"r²SCAN+rVV10": -0.06, "HSE06-D3(BJ)": -0.11, "rev-vdW-DF2": -0.07, "RPBE": 0.67, "ωB97M-V on a cluster": -0.09}, "agreement": "The slab's 3 methods with dispersion agree on the sign, and span 0.05 eV. RPBE, without dispersion, has the opposite sign to r²SCAN+rVV10.", "zero_point_term_to_add_eV": {"r²SCAN+rVV10": 0.05}}, {"quantity": "reaction energy to the lowest product found", "definition": "The same equation's energy, to the lowest product of a separate search over sites and conformers, which a learned potential proposed and DFT relaxed. No path to that product was calculated. This case's series take this value. Its route or site: directly. In it Ge49 is bonded to Br80, Br81, Ge42 and Ge41; Ge52 is bonded to H82, H75, Ge44 and Ge45; Br81 is bonded to Ge49; H82 is bonded to Ge52.", "eV": {"r²SCAN+rVV10": -0.46, "HSE06-D3(BJ)": -0.54, "rev-vdW-DF2": -0.43, "RPBE": 0.34}, "agreement": "The slab's 3 methods with dispersion agree on the sign, and span 0.11 eV, or 24% of r²SCAN+rVV10's value. RPBE, without dispersion, has the opposite sign to r²SCAN+rVV10."}], "rate_constants": {"about": "log₁₀ of rates in s⁻¹ over one saddle at one site, by harmonic transition-state theory. Each takes its method's energies, and r²SCAN+rVV10's quantum vibrations of the atoms that the zero-point terms cover, with those under 50 cm⁻¹ raised to that. The spread is that of the methods with dispersion. It isn't the whole error, since tunnelling, other paths, anharmonic motion and the other atoms' entropy are left out. None is given where a barrier is too low for the theory, or from a molecule that the method binds by under 3kT. They haven't been checked against measurements, and aren't rates of growth or etching.", "tables": [{"of": "From the gas over the saddle. It's for a free site and an ideal gas at 1 Torr, and holds while adsorbed molecules mostly desorb again. None is given where they would mostly fill the site.", "rates": [{"celsius": 25, "log10_per_second": {"r²SCAN+rVV10": -14.0, "HSE06-D3(BJ)": -14.9, "rev-vdW-DF2": -11.6, "RPBE": -22.1, "ωB97M-V on a cluster": -18.7}, "spread_in_decades": 7.1}, {"celsius": 250, "log10_per_second": {"r²SCAN+rVV10": -6.7, "HSE06-D3(BJ)": -7.2, "rev-vdW-DF2": -5.3, "RPBE": -11.3, "ωB97M-V on a cluster": -9.3}, "spread_in_decades": 4.0}, {"celsius": 600, "log10_per_second": {"r²SCAN+rVV10": -2.6, "HSE06-D3(BJ)": -3.0, "rev-vdW-DF2": -1.8, "RPBE": -5.4, "ωB97M-V on a cluster": -4.2}, "spread_in_decades": 2.4}]}, {"of": "From the path's start over the saddle. The molecule can desorb instead, so this doesn't rank gases by how readily they react.", "rates": [{"celsius": 25, "log10_per_second": {"r²SCAN+rVV10": -8.0, "HSE06-D3(BJ)": -9.8, "rev-vdW-DF2": -6.0, "RPBE": null, "ωB97M-V on a cluster": -12.2}, "spread_in_decades": 6.2}, {"celsius": 250, "log10_per_second": {"r²SCAN+rVV10": 0.8, "HSE06-D3(BJ)": -0.1, "rev-vdW-DF2": 2.0, "RPBE": null, "ωB97M-V on a cluster": -1.5}, "spread_in_decades": 3.5}, {"celsius": 600, "log10_per_second": {"r²SCAN+rVV10": null, "HSE06-D3(BJ)": 5.0, "rev-vdW-DF2": 6.3, "RPBE": null, "ωB97M-V on a cluster": null}}]}, {"of": "Backwards from the path's end over the saddle.", "rates": [{"celsius": 25, "log10_per_second": {"r²SCAN+rVV10": -4.1, "HSE06-D3(BJ)": -5.9, "rev-vdW-DF2": -1.8, "RPBE": 0.1, "ωB97M-V on a cluster": -9.3}, "spread_in_decades": 7.5}, {"celsius": 250, "log10_per_second": {"r²SCAN+rVV10": 3.3, "HSE06-D3(BJ)": 2.3, "rev-vdW-DF2": 4.6, "RPBE": 5.7, "ωB97M-V on a cluster": 0.4}, "spread_in_decades": 4.2}, {"celsius": 600, "log10_per_second": {"r²SCAN+rVV10": 7.3, "HSE06-D3(BJ)": 6.7, "rev-vdW-DF2": 8.1, "RPBE": 8.8, "ωB97M-V on a cluster": 5.6}, "spread_in_decades": 2.5}]}]}, "states": {"about": "All of these are r²SCAN+rVV10's, unless a key names another method. An atom's number is its place in the cell, and a bonded neighbour is any atom within about 1.3 times the sum of the covalent radii, which at a saddle can be a mere contact. Energies count from the surface before the step, with any arriving gas far away. An imaginary wavenumber is from DFT's curvature along a direction that the optimiser's model gave, so its size is roughly a lower limit. Stiff vibrations are the harmonic ones above 1300 cm⁻¹, of the atoms around the reacting bonds alone. A slab's gap and edges are those of the whole thin slab at its k-points, surface states and underside included, so they aren't the material's own. Those points omit Γ, so they can overstate even the slab's gap, and serve only to compare states. Where a molecule has no bound empty level, its LUMO is a state of its box. The dipole is the whole cell's, and is positive where its positive end is on top. Bader's charges are left out where their basins were doubtful, and on a slab with covalent bonds between like atoms, where their signs can mislead. Hirshfeld's are on another scale, and are usually several times smaller. ", "in_order": [{"state": "the surface before the step", "is": "a minimum", "lengths_Å": {"Ge49–Ge52": 2.51}, "stiff_vibrations_per_cm": [2065], "bonded_neighbours_Å": {"Ge49": "Br80 2.35, Ge41 2.45, Ge42 2.45, Ge52 2.51", "Ge52": "H75 1.54, Ge45 2.45, Ge44 2.45, Ge49 2.51"}, "hirshfeld_charges_e": {"Ge49": 0.08, "Ge52": 0.06}, "gap_eV": {"r²SCAN+rVV10": 1.39, "HSE06-D3(BJ)": 1.75}, "band_edges_from_the_vacuum_eV": {"r²SCAN+rVV10": {"highest_filled": -5.21, "lowest_empty": -3.82}, "HSE06-D3(BJ)": {"highest_filled": -5.41, "lowest_empty": -3.66}}, "dipole_e_Å": -0.23}, {"state": "the arriving gas", "is": "a molecule of HBr", "lengths_Å": {"Br81–H82": 1.42}, "stiff_vibrations_per_cm": [2650], "bonded_neighbours_Å": {"Br81": "H82 1.42", "H82": "Br81 1.42"}, "hirshfeld_charges_e": {"Br81": -0.09, "H82": 0.09}, "homo_lumo_gap_eV": {"r²SCAN+rVV10": 6.77, "HSE06-D3(BJ)": 7.31}}, {"state": "the path's start", "is": "a minimum", "energy_eV": -0.25, "lengths_Å": {"Ge49–Br81": 4.4, "Ge52–H82": 3.82, "Br81–H82": 1.45, "Ge49–Ge52": 2.52}, "stiff_vibrations_per_cm": [2084, 2302], "bonded_neighbours_Å": {"Ge49": "Br80 2.38, Ge41 2.45, Ge42 2.45, Ge52 2.52", "Ge52": "H75 1.53, Ge44 2.45, Ge45 2.45, Ge49 2.52", "Br81": "H82 1.45", "H82": "Br81 1.45"}, "hirshfeld_charges_e": {"Ge49": 0.08, "Ge52": 0.06, "Br81": -0.07, "H82": 0.04}, "gap_eV": {"r²SCAN+rVV10": 1.39, "HSE06-D3(BJ)": 1.75}, "dipole_e_Å": -0.35}, {"state": "the saddle", "is": "a saddle", "energy_eV": 1.03, "lengths_Å": {"Ge49–Br81": 3.41, "Ge52–H82": 1.81, "Br81–H82": 2.06, "Ge49–Ge52": 3.11}, "angles_deg": {"H82–Br81–Ge49": 27, "Ge52–Ge49–Br81": 61, "Br81–H82–Ge52": 117, "Ge49–Ge52–H82": 31}, "imaginary_wavenumber_per_cm": 583, "stiff_vibrations_per_cm": [2097], "bonded_neighbours_Å": {"Ge49": "H82 1.83, Br80 2.33, Ge41 2.44, Ge42 2.45", "Ge52": "H75 1.53, H82 1.81, Ge44 2.44, Ge45 2.45", "Br81": "none", "H82": "Ge52 1.81, Ge49 1.83"}, "hirshfeld_charges_e": {"Ge49": 0.16, "Ge52": 0.14, "Br81": -0.26, "H82": -0.05}, "gap_eV": {"r²SCAN+rVV10": 1.07, "HSE06-D3(BJ)": 1.47}, "dipole_e_Å": -0.64}, {"state": "the path's end", "is": "a minimum", "energy_eV": -0.06, "lengths_Å": {"Ge49–Br81": 2.38, "Ge52–H82": 1.55, "Br81–H82": 2.7, "Ge49–Ge52": 3.68}, "stiff_vibrations_per_cm": [1982, 2107], "bonded_neighbours_Å": {"Ge49": "Br80 2.36, Br81 2.38, Ge42 2.47, Ge41 2.50", "Ge52": "H75 1.53, H82 1.55, Ge44 2.41, Ge45 2.42", "Br81": "Ge49 2.38", "H82": "Ge52 1.55"}, "hirshfeld_charges_e": {"Ge49": 0.17, "Ge52": 0.1, "Br81": -0.12, "H82": -0.1}, "gap_eV": {"r²SCAN+rVV10": 1.44, "HSE06-D3(BJ)": 1.8}, "dipole_e_Å": -0.33}]}, "structures": {"about": "Positions in Å of the reacting groups and the atoms that hold them, with the vacuum along +z. The minima and saddles are r²SCAN+rVV10's. The slab is periodic in its plane, so two bonded atoms may be printed a cell apart.", "the path's start": "Ge41 4.29 4.14 13.98; Ge42 7.17 7.03 14.03; Ge44 6.98 1.49 14.02; Ge45 9.82 4.33 14.06; Ge49 6.18 5.12 15.20; Ge52 7.96 3.34 15.31; H75 8.28 2.95 16.76; Br80 5.34 5.74 17.34; Br81 8.83 5.51 18.69; H82 7.44 5.64 18.30", "the saddle": "Ge41 4.26 4.10 13.94; Ge42 7.20 7.08 14.06; Ge44 6.95 1.47 13.98; Ge45 9.86 4.35 14.09; Ge49 5.93 5.33 15.22; Ge52 8.13 3.13 15.33; H75 8.49 2.55 16.70; Br80 4.70 6.08 17.05; Br81 8.37 5.53 17.59; H82 7.33 4.55 16.10", "the path's end": "Ge41 4.34 4.13 14.10; Ge42 7.15 7.07 14.05; Ge44 7.01 1.35 13.94; Ge45 9.90 4.32 13.98; Ge49 5.77 5.63 15.50; Ge52 8.29 2.97 15.17; H75 8.63 2.61 16.62; Br80 4.00 6.82 16.51; Br81 6.90 5.30 17.56; H82 7.13 3.99 15.21"}, "run_times": ["search for the step's paths with the learned potential PET-MAD and D3(BJ) (82 atoms): 1,484 s on 16 vCPUs (AMD EPYC).", "starts for a second search with the learned potential PET-MAD and D3(BJ) (82 atoms): 155 s on 8 vCPUs (Intel Xeon).", "searches for saddles and their ends with a learned potential, and not DFT (82 atoms): 61 s on one shared H100.", "single points on a second search's paths with the learned potential PET-MAD and D3(BJ) (82 atoms): 34 s on 4 vCPUs (AMD EPYC).", "search for the lowest product with the learned potential PET-MAD and D3(BJ) (82 atoms): 248 s on 16 vCPUs (AMD EPYC).", "first guesses at the step's saddles with the learned potential PET-MAD and D3(BJ) (82 atoms): 248 s on 16 vCPUs (AMD EPYC).", "relaxations with a learned potential, and not DFT (82 atoms): 33 s on one shared H100.", "checks of the proposed structures with the learned potential PET-MAD and D3(BJ) (82 atoms): 22 s on 8 vCPUs (AMD EPYC).", "single points of a molecule or a capped cluster in HSE06-D3(BJ), ωB97M-V, r²SCAN+rVV10, in a triple-zeta basis, in PySCF (23 atoms): 502 s on 16 vCPUs (Intel Xeon).", "single points of a molecule or a capped cluster in HSE06-D3(BJ), ωB97M-V, r²SCAN+rVV10, in a triple-zeta basis, in PySCF (2 atoms): 10 s on 8 vCPUs (AMD EPYC).", "single points of a molecule or a capped cluster in HSE06-D3(BJ), ωB97M-V, r²SCAN+rVV10, in a triple-zeta basis, in PySCF, 3 runs (25 atoms): 240 to 323 s each on 32 vCPUs (AMD EPYC, Intel Xeon)."]}